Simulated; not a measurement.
{"material": "Ta₂Co on GaP(001)", "family": "metallic compounds on III–V and II–VI semiconductors", "design": {"semiconductor": "GaP", "face": "(001)", "contact": "Ta2Co"}, "name": "Ta₂Co on GaP(001)", "semiconductor": "GaP", "semiconductor_face": "(001)", "contact": "Ta2Co", "contact_structure": "relaxed from COD 1524529", "contact_space_group": "I4/mcm", "spin": "none, so any magnetic order is left out", "terminating_element": null, "segregated_element": null, "method": "Periodic cells of alternating semiconductor and contact, each with two interfaces and its own orientation of the contact, which takes the strain. The learned potential PET-MAD chose each cell's endings and arrangement. Our DFT code then relaxed all but the semiconductor's middle in r²SCAN (PAW, 480 eV). A barrier joins r²SCAN's Fermi level to the bulk's HSE06 band edges through the electrostatic potential in that middle, with spin–orbit coupling in the valence edge. It and the interface energy are means of the cell's two interfaces. The interface energy is against the bulk semiconductor and the strained contact, whose strain energy is the learned potential's, at the chemical potentials given, which are in the middle of any range that is left free, and against the pure element for any added atoms. That with no reservoir has each cell at the potentials that favour it least, of those that the two crystals allow. A relaxation has settled once its forces are under 0.12 eV/Å and the next step promises under 0.03 eV, or once they are under 0.35 eV/Å and two steps have gained under 0.03 eV.", "check_against_measurements": {"summary": "This method failed its comparison with measurements on such contacts. Against 47 published barriers of cleanly laid contacts on III–V crystals, nearly all pure metals and two on an antimony-covered face, it was 0.30 eV off (root mean square), and 0.19 eV too low on average. The difference between two contacts on one crystal was 0.22 eV off, which is worse than the 0.17 eV of predicting none, though the difference between two semiconductors under one metal did beat that. These compounds, the ordered alloys and interface energies are unchecked. So these values are this method's, and aren't known to be a real contact's.", "properties": {}}, "notes": ["with one cell, the barrier is that of the arrangement found, and another search could give a different one", "every interface is clean and at 0 K; the search lets the outer 3 to 4 Å of each crystal mix, which for a reactive metal can take up most or all of the contact, as that may be only 11 Å thick", "the search is short and can miss the lowest arrangement, and the barriers have no image lowering or band bending", "the k-mesh is shifted to leave out the zone's centre, so states at a band's very edge aren't sampled; a negative barrier means that the Fermi level lies in the band, and its size is rough", "VASP supplied the band edges' small steps from the k-mesh to the true extrema, and the spin–orbit shift"], "caution": "Some of these results are doubtful; see the notes after them.", "electron_barrier_eV": 1.07, "hole_barrier_eV": 1.16, "hse06_band_gap_eV": 2.23, "interface_energy_J_per_m2": 0.63, "interface_energy_with_no_reservoir_J_per_m2": 1.1, "values_are": "means over the cells", "cells_without_a_result": 0, "barrier_standard_error_eV": 0.14, "barrier_standard_error_is": "from the 0.14 eV by which such a contact's cells usually scatter", "chemical_potentials_against_the_elements_eV": {"Ga": -0.53, "P": -0.53, "Ta": -0.14, "Co": -0.28}, "cells": [{"contact_face": "(001)", "contact_strains_percent": [0.2, 0.2], "area_angstrom2": 74.3, "formula": "Co25Ga40P46Ta42", "electron_barrier_eV": 1.07, "hole_barrier_eV": 1.16, "interface_energy_J_per_m2": 0.63, "k_mesh": [4, 4, 1], "largest_force_eV_per_angstrom": 0.082, "relaxation_settled": true, "thickest_mixed_layer_angstrom": 0.8, "contact_atoms": 67, "contact_atoms_over_3.6_angstrom_from_the_semiconductors": 40, "structure_from_the_learned_potential": {"lattice_angstrom": [[3.854, 7.707, 0.0], [-7.707, 3.854, 0.0], [-5.486, -2.19, 36.105]], "species": ["Co", "Co", "Co", "Co", "Ta", "Ta", "Ta", "Ta", "Ta", "Ta", "Ta", "Ta", "Co", "Co", "Co", "Co", "P", "P", "P", "P", "P", "P", "Ta", "Ga", "Ga", "Ga", "Ga", "Ga", "P", "P", "P", "P", "P", "Ga", "Ga", "Ga", "Ga", "Ga", "P", "P", "P", "P", "P", "Ga", "Ga", "Ga", "Ga", "Ga", "P", "P", "P", "P", "P", "Ga", "Ga", "Ga", "Ga", "Ga", "P", "P", "P", "P", "P", "Ga", "Ga", "Ga", "Ga", "Ga", "P", "P", "P", "P", "P", "Ga", "Ga", "Ga", "Ga", "Ga", "P", "P", "P", "P", "P", "Ga", "Ga", "Ga", "Ga", "Ga", "P", "P", "P", "P", "P", "Ga", "Ga", "Ga", "Ga", "Ta", "Ga", "Co", "P", "P", "P", "P", "P", "Co", "Co", "Co", "Co", "Ta", "Ta", "Ta", "Ta", "Ta", "Ta", "Ta", "Ta", "Co", "Co", "Co", "Co", "Ta", "Ta", "Ta", "Ta", "Ta", "Ta", "Ta", "Ta", "Co", "Co", "Co", "Co", "Ta", "Ta", "Ta", "Ta", "Ta", "Ta", "Ta", "Ta", "Co", "Co", "Co", "Co", "Ta", "Ta", "Ta", "Ta", "Ta", "Ta", "Ta", "Ta"], "cartesian_positions_angstrom": [[-0.179, 4.193, -13.715], [1.718, 8.052, -13.703], [-4.011, 6.091, -13.678], [-2.084, 9.959, -13.669], [-6.294, 6.366, -12.726], [1.445, 5.802, -12.626], [-3.752, 11.582, -12.638], [-3.7, 8.354, -12.602], [-1.792, 2.623, -12.578], [-4.304, 3.843, -12.564], [-0.541, 8.3, -12.521], [-1.797, 5.761, -12.479], [-0.04, 4.115, -11.114], [1.798, 8.106, -11.071], [-2.186, 10.025, -10.949], [-4.168, 6.105, -10.866], [-5.518, 7.858, -10.866], [-5.941, 4.609, -10.783], [-3.681, 2.108, -10.587], [-4.426, 10.077, -10.657], [-0.321, 1.908, -10.61], [-0.035, 6.434, -10.555], [-2.257, 7.475, -10.143], [-2.4, 4.473, -10.154], [1.711, 5.77, -8.845], [-1.94, 1.683, -8.771], [-5.183, 5.817, -8.736], [-1.864, 9.826, -8.657], [-1.956, 3.796, -7.724], [-1.944, 7.696, -7.599], [-5.794, 7.702, -7.481], [-5.699, 3.975, -7.346], [1.903, 7.584, -7.37], [-0.068, 7.708, -6.111], [-3.733, 3.837, -6.113], [-3.844, 7.733, -6.135], [0.008, 0.004, -6.068], [-0.049, 3.846, -6.187], [-3.854, 1.927, -4.769], [-3.854, 5.781, -4.769], [-3.854, 9.634, -4.769], [0.0, 1.927, -4.769], [0.0, 5.781, -4.769], [1.927, 5.781, -3.406], [-1.927, 1.927, -3.406], [-1.927, 5.781, -3.406], [-1.927, 9.634, -3.406], [-5.781, 5.781, -3.406], [1.927, 7.708, -2.044], [-1.927, 3.854, -2.044], [-1.927, 7.708, -2.044], [-5.781, 3.854, -2.044], [1.927, 3.854, -2.044], [-3.854, 7.708, -0.681], [0.0, 0.0, -0.681], [0.0, 3.854, -0.681], [0.0, 7.708, -0.681], [-3.854, 3.854, -0.681], [-3.854, 9.634, 0.681], [0.0, 1.927, 0.681], [0.0, 5.781, 0.681], [0.0, 9.634, 0.681], [-3.854, 5.781, 0.681], [-1.927, 5.781, 2.044], [-1.927, 9.634, 2.044], [-5.781, 5.781, 2.044], [1.927, 5.781, 2.044], [-1.927, 1.927, 2.044], [-1.927, 7.708, 3.406], [-5.781, 3.854, 3.406], [1.927, 3.854, 3.406], [1.927, 7.708, 3.406], [-1.927, 3.854, 3.406], [0.0, 3.854, 4.769], [0.0, 7.708, 4.769], [-3.854, 3.854, 4.769], [-3.854, 7.708, 4.769], [-3.854, 11.561, 4.769], [0.019, 5.756, 6.102], [-0.049, 9.66, 6.139], [-3.874, 5.761, 6.155], [-3.825, 9.642, 6.15], [0.032, 1.936, 6.15], [-1.943, 1.972, 7.413], [-1.895, 5.757, 7.436], [1.938, 5.754, 7.452], [-1.937, 9.672, 7.582], [-5.773, 5.734, 7.588], [1.785, 7.731, 8.68], [-1.92, 7.666, 8.8], [-1.995, 3.851, 8.865], [-5.64, 7.717, 8.927], [-5.859, 3.874, 9.073], [0.074, 3.669, 10.005], [3.577, 7.659, 10.075], [-0.013, 7.677, 10.188], [-3.661, 7.113, 10.227], [-2.374, 4.046, 11.362], [-5.299, 4.302, 11.435], [-5.392, 8.096, 11.486], [0.699, 5.812, 11.55], [-4.054, 9.807, 11.809], [-3.371, 1.825, 11.832], [-0.03, 1.662, 11.842], [-1.868, 7.319, 12.127], [-3.634, 5.918, 12.22], [-0.095, 3.891, 12.315], [2.135, 7.805, 12.342], [-1.808, 9.616, 12.37], [-5.917, 6.244, 13.583], [-4.071, 3.605, 13.742], [-7.197, 3.64, 13.754], [1.718, 5.531, 13.794], [-1.565, 2.331, 13.816], [-3.494, 8.131, 13.817], [-1.461, 5.516, 13.847], [-0.172, 8.055, 13.863], [-3.76, 5.857, 14.881], [0.144, 3.877, 14.913], [2.094, 7.77, 14.928], [-1.816, 9.695, 14.922], [-3.395, 1.712, 16.227], [-5.328, 7.479, 16.174], [-5.363, 4.263, 16.187], [0.399, 6.177, 16.223], [-4.065, 9.978, 16.192], [-2.159, 4.186, 16.218], [-2.087, 7.426, 16.218], [-0.152, 1.649, 16.207], [2.061, 7.766, 17.42], [-3.75, 5.852, 17.405], [-1.816, 9.702, 17.416], [0.131, 3.905, 17.417], [-7.243, 3.629, 18.662], [-1.467, 5.551, 18.652], [-1.524, 2.331, 18.659], [-3.451, 8.11, 18.66], [-0.219, 8.039, 18.652], [-5.995, 6.125, 18.658], [1.767, 5.503, 18.661], [-4.011, 3.576, 18.652], [-1.818, 9.697, 19.895], [0.131, 3.912, 19.906], [2.056, 7.756, 19.911], [-3.745, 5.85, 19.897], [-3.38, 1.718, 21.062], [-5.326, 7.479, 21.145], [-5.39, 4.26, 21.097], [0.401, 6.171, 21.103], [-4.067, 9.982, 21.14], [-2.142, 4.186, 21.085], [-2.093, 7.424, 21.099], [-0.156, 1.644, 21.108]]}, "structure_relaxed_in_r2scan": {"lattice_angstrom": [[3.854, 7.707, 0.0], [-7.707, 3.854, 0.0], [-5.458, -2.216, 36.15]], "species": ["Co", "Co", "Co", "Co", "Ta", "Ta", "Ta", "Ta", "Ta", "Ta", "Ta", "Ta", "Co", "Co", "Co", "Co", "P", "P", "P", "P", "P", "P", "Ta", "Ga", "Ga", "Ga", "Ga", "Ga", "P", "P", "P", "P", "P", "Ga", "Ga", "Ga", "Ga", "Ga", "P", "P", "P", "P", "P", "Ga", "Ga", "Ga", "Ga", "Ga", "P", "P", "P", "P", "P", "Ga", "Ga", "Ga", "Ga", "Ga", "P", "P", "P", "P", "P", "Ga", "Ga", "Ga", "Ga", "Ga", "P", "P", "P", "P", "P", "Ga", "Ga", "Ga", "Ga", "Ga", "P", "P", "P", "P", "P", "Ga", "Ga", "Ga", "Ga", "Ga", "P", "P", "P", "P", "P", "Ga", "Ga", "Ga", "Ga", "Ta", "Ga", "Co", "P", "P", "P", "P", "P", "Co", "Co", "Co", "Co", "Ta", "Ta", "Ta", "Ta", "Ta", "Ta", "Ta", "Ta", "Co", "Co", "Co", "Co", "Ta", "Ta", "Ta", "Ta", "Ta", "Ta", "Ta", "Ta", "Co", "Co", "Co", "Co", "Ta", "Ta", "Ta", "Ta", "Ta", "Ta", "Ta", "Ta", "Co", "Co", "Co", "Co", "Ta", "Ta", "Ta", "Ta", "Ta", "Ta", "Ta", "Ta"], "cartesian_positions_angstrom": [[-0.181, 4.246, -13.732], [1.7, 8.067, -13.738], [-4.043, 6.123, -13.707], [-2.106, 9.982, -13.712], [-6.332, 6.41, -12.726], [1.406, 5.874, -12.578], [-3.776, 11.595, -12.625], [-3.716, 8.367, -12.597], [-1.808, 2.648, -12.566], [-4.343, 3.879, -12.561], [-0.544, 8.348, -12.523], [-1.812, 5.798, -12.454], [-0.07, 4.161, -11.116], [1.801, 8.174, -11.074], [-2.195, 10.019, -10.974], [-4.206, 6.122, -10.909], [-5.534, 7.888, -10.872], [-5.958, 4.62, -10.761], [-3.723, 2.126, -10.59], [-4.438, 10.096, -10.644], [-0.326, 1.952, -10.613], [-0.069, 6.488, -10.515], [-2.293, 7.514, -10.161], [-2.45, 4.525, -10.133], [1.689, 5.735, -8.828], [-2.002, 1.632, -8.786], [-5.144, 5.845, -8.75], [-1.807, 9.828, -8.681], [-1.964, 3.763, -7.747], [-1.93, 7.684, -7.605], [-5.785, 7.692, -7.446], [-5.701, 3.983, -7.373], [1.905, 7.562, -7.353], [-0.071, 7.7, -6.116], [-3.738, 3.835, -6.133], [-3.823, 7.735, -6.141], [0.02, 0.008, -6.082], [-0.069, 3.839, -6.206], [-3.854, 1.927, -4.769], [-3.854, 5.781, -4.769], [-3.854, 9.634, -4.769], [0.0, 1.927, -4.769], [0.0, 5.781, -4.769], [1.927, 5.781, -3.406], [-1.927, 1.927, -3.406], [-1.927, 5.781, -3.406], [-1.927, 9.634, -3.406], [-5.781, 5.781, -3.406], [1.927, 7.708, -2.044], [-1.927, 3.854, -2.044], [-1.927, 7.708, -2.044], [-5.781, 3.854, -2.044], [1.927, 3.854, -2.044], [-3.854, 7.708, -0.681], [0.0, 0.0, -0.681], [0.0, 3.854, -0.681], [0.0, 7.708, -0.681], [-3.854, 3.854, -0.681], [-3.854, 9.634, 0.681], [0.0, 1.927, 0.681], [0.0, 5.781, 0.681], [0.0, 9.634, 0.681], [-3.854, 5.781, 0.681], [-1.927, 5.781, 2.044], [-1.927, 9.634, 2.044], [-5.781, 5.781, 2.044], [1.927, 5.781, 2.044], [-1.927, 1.927, 2.044], [-1.927, 7.708, 3.406], [-5.781, 3.854, 3.406], [1.927, 3.854, 3.406], [1.927, 7.708, 3.406], [-1.927, 3.854, 3.406], [0.0, 3.854, 4.769], [0.0, 7.708, 4.769], [-3.854, 3.854, 4.769], [-3.854, 7.708, 4.769], [-3.854, 11.561, 4.769], [0.012, 5.757, 6.1], [-0.071, 9.657, 6.128], [-3.882, 5.758, 6.144], [-3.833, 9.648, 6.142], [0.019, 1.934, 6.139], [-1.967, 1.972, 7.4], [-1.909, 5.74, 7.434], [1.932, 5.749, 7.454], [-1.957, 9.686, 7.597], [-5.788, 5.73, 7.582], [1.736, 7.741, 8.67], [-1.946, 7.654, 8.772], [-2.019, 3.834, 8.853], [-5.652, 7.71, 8.908], [-5.914, 3.88, 9.091], [0.067, 3.647, 9.995], [3.516, 7.765, 10.088], [-0.063, 7.626, 10.201], [-3.671, 7.08, 10.228], [-2.372, 4.05, 11.357], [-5.25, 4.31, 11.426], [-5.335, 8.104, 11.514], [0.765, 5.791, 11.548], [-4.03, 9.814, 11.845], [-3.298, 1.826, 11.81], [0.003, 1.708, 11.859], [-1.832, 7.307, 12.117], [-3.614, 5.933, 12.252], [-0.066, 3.907, 12.297], [2.195, 7.798, 12.338], [-1.77, 9.606, 12.366], [-5.889, 6.254, 13.585], [-4.027, 3.61, 13.716], [-7.157, 3.637, 13.746], [1.74, 5.531, 13.807], [-1.52, 2.321, 13.819], [-3.461, 8.137, 13.808], [-1.457, 5.516, 13.826], [-0.131, 8.07, 13.834], [-3.73, 5.86, 14.915], [0.159, 3.893, 14.935], [2.106, 7.779, 14.952], [-1.774, 9.699, 14.932], [-3.365, 1.73, 16.224], [-5.295, 7.518, 16.172], [-5.336, 4.276, 16.185], [0.39, 6.201, 16.224], [-4.041, 10.002, 16.205], [-2.129, 4.206, 16.229], [-2.081, 7.443, 16.229], [-0.102, 1.652, 16.214], [2.074, 7.77, 17.439], [-3.72, 5.859, 17.424], [-1.794, 9.711, 17.434], [0.15, 3.926, 17.43], [-7.222, 3.654, 18.694], [-1.45, 5.57, 18.677], [-1.504, 2.328, 18.669], [-3.457, 8.12, 18.682], [-0.202, 8.044, 18.665], [-5.982, 6.131, 18.676], [1.784, 5.499, 18.681], [-3.982, 3.574, 18.664], [-1.798, 9.696, 19.921], [0.143, 3.913, 19.929], [2.066, 7.759, 19.937], [-3.728, 5.85, 19.918], [-3.366, 1.729, 21.088], [-5.303, 7.5, 21.176], [-5.377, 4.261, 21.125], [0.404, 6.176, 21.137], [-4.055, 9.989, 21.185], [-2.139, 4.187, 21.116], [-2.081, 7.437, 21.13], [-0.145, 1.652, 21.137]]}}], "notes_on_the_results": {"notes": ["in cell 1 the two interfaces together are rich in the semiconductor's anions, as the search could choose among a face's endings and add atoms; a real contact with fewer to draw on could have another barrier", "the search could add or remove atoms at the chemical potentials given, as if from a reservoir, and the interface energy includes what that gained; had the two crystals been their only source, with pure elements left over, the same cells would give 1.10 J/m², or less if those elements reacted in turn"]}, "run_times": ["structure search with the learned potential PET-MAD, 2 runs (153 to 184 atoms): 796 to 1,488 s each on 16 vCPUs (AMD EPYC).", "r²SCAN relaxation in our DFT code (153 atoms): 228 s on 16 vCPUs (Intel Xeon).", "r²SCAN single point in our DFT code (153 atoms): 1,817 s on 16 vCPUs (Intel Xeon)."]}